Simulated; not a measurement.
{"formula": "CaYIrGe2", "space_group": "C2/m", "property": "Bader charges", "method": {"name": "r²SCAN, with Bader's analysis of the density", "program": "our DFT code", "known_error": "In our tests on over 100 crystals, our DFT code's and VASP's mean charges of an element differed by 0.01 e in the median, and by about 0.3 e at most, in perchlorates, where our DFT code's match a calculation with all the electrons."}, "notes": ["Sites are numbered by element in the order of the structure's list, and are given only where an element's atoms differ by 0.05 e or more.", "A Bader charge is not an oxidation state: in a salt it's usually smaller, and in an alloy it also counts how the atoms share the space.", "Our own script averages the atoms' charges, and gives any maximum of the density on a bond between two like atoms of a non-metal or metalloid to those atoms.", "Electrons between the atoms, as in an electride, count as an atom's unless the density has a maximum there.", "The values leave out spin–orbit coupling."], "values": {"mean_charges_e": {"Ca": 1.36, "Y": 1.72, "Ir": -1.54, "Ge": -0.77}, "charges_of_unlike_sites_e": {"Ge1": -0.28, "Ge2": -1.26}, "mean_basin_volumes_Å3": {"Ca": 14.2, "Y": 15.8, "Ir": 26.4, "Ge": 24.7}}, "structure": {"cell": {"a": 10.611, "b": 4.318, "c": 10.388, "beta": 117.37}, "sites": [["Ca", "4i", 0.1882, 0, 0.1089], ["Y", "4i", 0.0077, 0, 0.329], ["Ir", "4i", 0.2697, 0, 0.6526], ["Ge", "4i", 0.3471, 0, 0.4427], ["Ge", "4i", 0.4904, 0, 0.1225]], "relaxed_in": "r²SCAN", "starting_structure": "a calculated one from the Open Quantum Materials Database"}, "ground_state": {"method": "r²SCAN", "program": "our DFT code", "energy_above_hull_meV_per_atom": 18, "magnetic_order": "none"}, "run_times": {"this_property": ["Our DFT code, r²SCAN single point with Bader charges (10 atoms, 480 k-points): 18 s on 16 vCPUs (AMD EPYC)."]}}